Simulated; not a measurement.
{"formula": "KMnSbI6", "space_group": "P312", "property": "Bader charges", "method": {"name": "r²SCAN+U+rVV10 (U = 1.7 eV on Mn), with Bader's analysis of the density", "program": "our DFT code", "known_error": "In our tests on over 100 crystals, our DFT code's and VASP's mean charges of an element differed by 0.01 e in the median, and by about 0.3 e at most, in perchlorates, where our DFT code's match a calculation with all the electrons."}, "notes": ["A Bader charge is not an oxidation state: in a salt it's usually smaller, and in an alloy it also counts how the atoms share the space.", "Our own script averages the atoms' charges, and gives any maximum of the density on a bond between two like atoms of a non-metal or metalloid to those atoms.", "The values leave out spin–orbit coupling.", "The remaining notes are on the crystal's structure and ground state.", "In our tests on five chlorides and bromides, the gap in r²SCAN with a U was up to 1.5 eV too narrow.", "With spin–orbit coupling a gap in r²SCAN+U+rVV10 is usually too narrow, so it needn't be nearer the real one than the gap without.", "r²SCAN+U+rVV10 can choose the wrong magnetic order, or give one to a crystal that really has none."], "caution": "The crystal's structure or ground state is in some doubt; see the notes after the results.", "values": {"mean_charges_e": {"K": 0.83, "Mn": 1.23, "Sb": 1.09, "I": -0.52}, "mean_basin_volumes_Å3": {"K": 22.6, "Mn": 13.7, "Sb": 23.1, "I": 51.3}}, "structure": {"cell": {"a": 7.625, "c": 7.42}, "sites": [["K", "1a", 0, 0, 0], ["Mn", "1d", "1/3", "2/3", 0.5], ["Sb", "1f", "2/3", "1/3", 0.5], ["I", "6l", 0.0114, 0.3729, 0.7316]], "relaxed_in": "r²SCAN+U+rVV10 (U = 1.7 eV on Mn)", "starting_structure": "a calculated one from the Alexandria database"}, "ground_state": {"method": "r²SCAN+U+rVV10", "program": "our DFT code", "energy_above_hull_meV_per_atom": 37, "magnetic_order": "antiferromagnetic"}, "notes_on_the_results": {"notes": ["The remaining notes are on the crystal's structure and ground state.", "The spins lie 7.4 Å or more apart and hardly couple, so they would be paramagnetic at all but the lowest temperatures.", "The ground state's band edges weren't searched for again with spin–orbit coupling, so its gap with that may be too wide."]}, "run_times": {"this_property": ["Our DFT code, r²SCAN+U+rVV10 single point with Bader charges (18 atoms, 96 k-points, spin-polarised): 2.5 min on 16 vCPUs (Intel Xeon)."]}}